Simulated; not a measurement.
{"formula": "Rb5OsO6", "space_group": "C2/m", "property": "electric field gradients and quadrupole couplings", "method": {"name": "r²SCAN", "program": "dft", "known_error": "These runs use the DFT code's usual PAW data, as the ground state did."}, "notes": ["The gradients are for atoms at rest. Vzz is the tensor's principal value of largest size. A coupling is the size of eQVzz/h, for the isotope's tabulated quadrupole moment Q (Stone, IAEA, INDC(NDS)-0833, 2021). A site's number counts its element's sites in the structure's order.", "Spin–orbit coupling is left out, which can move the gradients at and beside Os. In our tests it moved some heavy elements' by next to nothing, and Bi's in Bi₂Se₃ by over half.", "We haven't compared a gradient at Os with measurement, so the known error doesn't cover it.", "The gradient at Os depends on how its open d shell is filled, which spin–orbit coupling, left out here, can change. In our tests on four salts of Fe with nearly degenerate d orbitals, the splittings were mostly 1.6 to 3 times too large.", "The remaining notes are on the crystal's structure and ground state.", "The magnetic orders were compared without spin–orbit coupling, which is strong on Os, and can change which is lowest.", "r²SCAN can choose the wrong magnetic order, or give one to a crystal that really has none."], "caution": "Some of these results are doubtful; see the notes after them.", "values": {"sites": {"Rb1": {"Vzz_1e21_V_per_m2": -15.9, "asymmetry": 0.38, "isotope": "87Rb", "quadrupole_coupling_size_MHz": 51.5, "highest_NQR_line_MHz": 26.4}, "Rb2": {"Vzz_1e21_V_per_m2": -9.37, "asymmetry": 0.47, "isotope": "87Rb", "quadrupole_coupling_size_MHz": 30.2, "highest_NQR_line_MHz": 15.7}, "Rb3": {"Vzz_1e21_V_per_m2": 10.8, "asymmetry": 0.04, "isotope": "87Rb", "quadrupole_coupling_size_MHz": 34.9, "highest_NQR_line_MHz": 17.4}, "Os": {"Vzz_1e21_V_per_m2": 19.8, "asymmetry": 0.09, "Vzz_axis": "towards a neighbouring O", "isotope": "189Os", "quadrupole_coupling_size_MHz": 411, "highest_NQR_line_MHz": 206}, "O1": {"Vzz_1e21_V_per_m2": 5.68, "asymmetry": 0.97, "isotope": "17O", "quadrupole_coupling_size_MHz": 3.51, "highest_NQR_line_MHz": 0.934}, "O2": {"Vzz_1e21_V_per_m2": 5.76, "asymmetry": 0.96, "isotope": "17O", "quadrupole_coupling_size_MHz": 3.57, "highest_NQR_line_MHz": 0.951}}}, "structure": {"cell": {"a": 6.639, "b": 11.376, "c": 6.432, "beta": 110.72}, "sites": [["Rb", "2a", 0, 0, 0], ["Rb", "4g", 0, 0.334, 0], ["Rb", "4h", 0, 0.1666, 0.5], ["Os", "2d", 0, 0.5, 0.5], ["O", "4i", 0.3258, 0, 0.6845], ["O", "8j", 0.179, 0.3822, 0.6837]], "relaxed_in": "r²SCAN", "starting_structure": "a calculated one, made by putting other elements into a structure from the Materials Project or the Crystallography Open Database and relaxing it with the learned potential PET-OMat"}, "ground_state": {"method": "r²SCAN", "program": "dft", "energy_above_hull_meV_per_atom": 0, "magnetic_order": "ferromagnetic", "kind_of_order_is_decided_in_this_method": false}, "notes_on_the_results": {"notes": ["By Löwdin's projections in the DFT code, Os's d orbitals hold 5.50 electrons, and dxy + dx²−y² − (dxz + dyz)/2 − dz² is +0.38, with z along the axis of Vzz. These counts move charge from anions to cations, so they compare only between sites with like neighbours, and to about 0.03 electron. A positive imbalance makes Vzz more positive, but uneven p orbitals, which aren't counted, often outweigh it.", "The gradients are those of the magnetic state, whose order, uneven filling of the orbitals or slight distortion can give a site a gradient or an asymmetry that the structure's symmetry forbids. Where it makes a site's atoms differ, the largest is given. Vzz runs from +3.06 to +5.76 at O2. An NQR line leaves out the hyperfine field of that order, which would split it.", "Where the asymmetry is near 1, Vzz's sign and axis say little.", "The remaining notes are on the crystal's structure and ground state.", "A distortion to a lower symmetry strains the crystal by up to 0.3% and shifts atoms by up to 0.03 Å, which is averaged out in the structure that is given.", "Without a U, the gap in r²SCAN of a compound with moments on an open d shell can be several times too narrow."]}, "run_times": {"this_property": ["r²SCAN single point with electric field gradients (24 atoms, 256 k-points, spin-polarised): 1.9 min on 16 vCPUs (Intel Xeon).", "r²SCAN single point (24 atoms, 256 k-points, spin-polarised): 3.6 min on 16 vCPUs (Intel Xeon).", "Together these used 88 vCPU-minutes."]}}